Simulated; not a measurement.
{"material": "Y₃Si₅ on ZnS(110)", "family": "semiconductors under one contact", "design": {"semiconductor": "ZnS", "face": "(110)", "contact": "Y3Si5"}, "name": "Y₃Si₅ on ZnS(110)", "semiconductor": "ZnS", "semiconductor_face": "(110)", "contact": "Y3Si5", "contact_structure": "AlB₂ type with ordered vacancies", "contact_space_group": "P-62m", "spin": "none, so any magnetic order is left out", "terminating_element": null, "segregated_element": null, "method": "Periodic cells of alternating semiconductor and contact, each with two interfaces and its own orientation of the contact, which takes the strain. The learned potential PET-MAD chose each cell's endings and arrangement. Our DFT code then relaxed all but the semiconductor's middle in r²SCAN (PAW, 480 eV). A barrier joins r²SCAN's Fermi level to the bulk's HSE06 band edges through the electrostatic potential in that middle, with spin–orbit coupling in the valence edge. It and the interface energy are means of the cell's two interfaces. The interface energy is against the bulk semiconductor and the strained contact, whose strain energy is the learned potential's, at the chemical potentials given, which are in the middle of any range that is left free, and against the pure element for any added atoms. That with no reservoir has each cell at the potentials that favour it least, of those that the two crystals allow. A relaxation has settled once its forces are under 0.12 eV/Å and the next step promises under 0.03 eV, or once they are under 0.35 eV/Å and two steps have gained under 0.03 eV.", "check_against_measurements": {"summary": "The calculated electron barriers were compared with 84 published values, for cleanly laid metals and a few silicides on 16 semiconductors, and their difference between two semiconductors under one contact was 0.42 eV off (root mean square), or 0.38 eV without two partly finished cases. Diamond, SiC, GaN and ZnO were then set aside, as their barriers had been 0.6 to 1.2 eV off in separate checks of changing the contact, and on the other eleven it was 0.30 eV off, against 0.58 eV for predicting none, with barriers that were 0.16 eV too low on average, and nearly 0.4 eV on ZnS, ZnTe and CdTe. The difference between two contacts on one III–V crystal was worse than predicting none, and so was that between two nitrides or other such compounds on Si or Ge. On Ge, counting a later comparison, six of the seven contacts that were calculated under 0.35 eV measure 0.49 to 0.60. The ordered alloys, InAs, GaSb, AlSb, AlP, BP, BAs, BeTe, CdSe, the polar faces of CdS, compound contacts on any of these but Si and Ge, hole barriers, interface energies and the effect of changing the face are unchecked.", "properties": {"electron barrier": {"bar": "missed, with an error in a change of 0.42 eV, against a bar of 0.40 and 1.50 for predicting no change, once two partly finished cases are counted", "least_change_taken_as_resolved": "0.45 eV"}}, "failed": {"a barrier's change between two contacts on one III–V crystal": "an error in a change of 0.22 eV, against a bar of 0.40 and 0.17 for predicting no change", "a barrier's change between two nitrides or other such compounds on Si or Ge": "an error in a change of 0.36 eV, against a bar of 0.40 and 0.26 for predicting no change"}}, "notes": ["every interface is clean and at 0 K; the search lets the outer 3 to 4 Å of each crystal mix, which for a reactive metal can take up most or all of the contact, as that may be only 11 Å thick", "the search is short and can miss the lowest arrangement, and the barriers have no image lowering or band bending", "the k-mesh is shifted to leave out the zone's centre, so states at a band's very edge aren't sampled; a negative barrier means that the Fermi level lies in the band, and its size is rough", "VASP supplied the band edges' small steps from the k-mesh to the true extrema, and the spin–orbit shift"], "caution": "Some of these results are doubtful; see the notes after them.", "electron_barrier_eV": 1.15, "hole_barrier_eV": 2.21, "hse06_band_gap_eV": 3.36, "interface_energy_J_per_m2": -0.31, "interface_energy_with_no_reservoir_J_per_m2": 0.5, "values_are": "means over the cells", "cells_without_a_result": 0, "barrier_standard_error_eV": 0.1, "barrier_standard_error_is": "from the 0.14 eV by which such a contact's cells usually scatter", "chemical_potentials_against_the_elements_eV": {"Zn": -0.98, "S": -0.98, "Y": -0.96, "Si": -0.58}, "cells": [{"contact_face": "(10-10)", "contact_strains_percent": [5.7, -6.3], "area_angstrom2": 82.1, "formula": "S55Si29Y23Zn52", "electron_barrier_eV": 1.19, "hole_barrier_eV": 2.17, "interface_energy_J_per_m2": -0.32, "k_mesh": [4, 4, 1], "largest_force_eV_per_angstrom": 0.114, "relaxation_settled": true, "thickest_mixed_layer_angstrom": 0.9, "contact_atoms": 52, "contact_atoms_over_3.6_angstrom_from_the_semiconductors": 29, "structure_from_the_learned_potential": {"lattice_angstrom": [[7.62, 0.0, 0.0], [0.0, 10.776, 0.0], [-1.538, 0.826, 38.824]], "species": ["Y", "Y", "Y", "Si", "Si", "Si", "Si", "Si", "Si", "Zn", "Y", "Zn", "Y", "Y", "S", "Y", "Zn", "S", "S", "S", "S", "Zn", "S", "S", "S", "Zn", "Zn", "Zn", "Zn", "Zn", "Zn", "Zn", "S", "S", "S", "S", "S", "S", "S", "S", "Zn", "Zn", "Zn", "Zn", "S", "S", "S", "S", "Zn", "Zn", "Zn", "Zn", "S", "S", "S", "S", "Zn", "Zn", "Zn", "Zn", "S", "S", "S", "S", "Zn", "Zn", "Zn", "Zn", "S", "S", "S", "S", "Zn", "Zn", "Zn", "Zn", "S", "S", "S", "S", "Zn", "Zn", "Zn", "Zn", "S", "S", "S", "S", "Zn", "Zn", "Zn", "Zn", "S", "S", "S", "S", "Zn", "Zn", "Zn", "Zn", "Zn", "S", "Zn", "Zn", "S", "Zn", "S", "S", "S", "Zn", "Zn", "S", "S", "S", "Zn", "Zn", "S", "S", "S", "Y", "Y", "Y", "Si", "Y", "Zn", "Si", "Si", "Si", "Si", "Si", "Si", "Y", "Si", "Y", "Y", "Y", "Y", "Y", "Si", "Si", "Si", "Si", "Si", "Si", "Y", "Y", "Y", "Si", "Si", "Si", "Si", "Si", "Si", "Si", "Si", "Si", "Y", "Y", "Y"], "cartesian_positions_angstrom": [[0.655, 3.906, -14.843], [3.248, 0.324, -14.887], [5.806, 7.463, -14.933], [2.925, 8.163, -14.84], [5.445, 4.584, -14.617], [6.101, 10.342, -14.478], [3.513, 3.23, -14.365], [0.415, 1.025, -14.36], [1.02, 6.778, -14.389], [4.28, 8.873, -12.953], [0.996, 9.271, -12.895], [6.767, 5.77, -12.825], [3.31, 5.913, -12.801], [5.713, 1.844, -12.364], [3.292, 10.711, -11.994], [1.989, 2.239, -11.958], [5.873, 7.701, -11.585], [7.611, 3.932, -11.675], [3.994, 3.834, -11.28], [6.743, 9.896, -11.241], [1.999, 6.715, -9.906], [0.128, 5.333, -9.615], [5.782, 6.644, -9.514], [5.656, 1.54, -9.503], [1.746, 1.395, -9.388], [3.843, 5.323, -9.429], [7.44, 10.852, -9.25], [3.762, 0.274, -9.336], [1.944, 7.988, -7.839], [5.732, 8.044, -7.637], [5.697, 2.796, -7.568], [1.859, 2.747, -7.506], [7.62, 4.11, -7.638], [3.821, 9.4, -7.733], [3.764, 4.069, -7.526], [0.033, 9.339, -7.576], [5.705, 6.745, -5.711], [5.722, 1.338, -5.745], [1.901, 6.787, -5.794], [1.916, 1.317, -5.695], [0.011, -0.022, -5.697], [0.009, 5.423, -5.698], [3.821, -0.041, -5.741], [3.784, 5.438, -5.652], [0.0, 9.429, -3.81], [0.0, 4.041, -3.81], [3.81, 9.429, -3.81], [3.81, 4.041, -3.81], [1.905, 2.694, -3.81], [1.905, 8.082, -3.81], [5.715, 2.694, -3.81], [5.715, 8.082, -3.81], [1.905, 1.347, -1.905], [1.905, 6.735, -1.905], [5.715, 1.347, -1.905], [5.715, 6.735, -1.905], [3.81, 5.388, -1.905], [3.81, 0.0, -1.905], [7.62, 5.388, -1.905], [7.62, 0.0, -1.905], [3.81, 4.041, 0.0], [3.81, 9.429, 0.0], [0.0, 4.041, 0.0], [0.0, 9.429, 0.0], [5.715, 8.082, 0.0], [5.715, 2.694, 0.0], [1.905, 8.082, 0.0], [1.905, 2.694, 0.0], [5.715, 6.735, 1.905], [5.715, 1.347, 1.905], [1.905, 6.735, 1.905], [1.905, 1.347, 1.905], [0.0, 0.0, 1.905], [0.0, 5.388, 1.905], [3.81, 0.0, 1.905], [3.81, 5.388, 1.905], [0.0, 9.429, 3.81], [0.0, 4.041, 3.81], [3.81, 9.429, 3.81], [3.81, 4.041, 3.81], [1.905, 2.694, 3.81], [1.905, 8.082, 3.81], [5.715, 2.694, 3.81], [5.715, 8.082, 3.81], [1.901, 1.354, 5.749], [1.904, 6.729, 5.701], [5.716, 1.334, 5.694], [5.715, 6.748, 5.755], [3.814, 5.391, 5.711], [3.804, -0.0, 5.694], [-0.004, 5.396, 5.704], [0.003, -0.014, 5.721], [3.806, 9.411, 7.586], [0.003, 4.05, 7.618], [3.812, 4.057, 7.637], [7.613, 9.42, 7.652], [5.719, 2.725, 7.544], [1.895, 8.072, 7.588], [1.906, 2.704, 7.66], [5.713, 8.055, 7.696], [3.818, 10.861, 9.393], [5.737, 1.375, 9.424], [0.013, 10.798, 9.535], [3.803, 5.348, 9.575], [1.882, 6.666, 9.473], [7.599, 5.32, 9.551], [1.904, 1.39, 9.612], [5.721, 6.703, 9.667], [3.878, 9.417, 11.192], [1.923, 8.172, 11.181], [5.632, 2.638, 11.33], [0.057, 9.512, 11.471], [3.732, 4.006, 11.518], [7.587, 4.011, 11.532], [5.82, 8.134, 11.56], [1.856, 2.552, 11.665], [5.44, 1.156, 13.116], [2.198, 7.385, 13.389], [1.699, 1.175, 13.621], [4.048, 5.478, 13.778], [0.203, 5.724, 13.649], [3.475, 9.984, 13.751], [5.736, 7.762, 14.142], [7.228, 10.313, 14.206], [6.053, 3.082, 14.358], [3.886, 3.24, 15.64], [1.771, 4.376, 15.9], [7.224, 7.63, 16.054], [4.666, 0.353, 16.274], [1.502, 9.074, 16.283], [6.57, 1.714, 16.415], [1.831, 1.292, 16.471], [3.764, 5.44, 16.628], [4.278, 8.249, 16.699], [6.58, 4.663, 16.704], [4.251, 2.912, 18.462], [1.638, 6.558, 18.255], [6.838, 10.112, 18.235], [1.311, 3.604, 18.309], [6.39, 7.163, 18.336], [3.888, 10.758, 18.459], [7.06, 2.23, 18.693], [4.461, 5.811, 18.885], [1.972, 9.428, 18.661], [1.766, 1.239, 20.281], [6.896, 4.784, 20.309], [4.367, 8.382, 20.286], [2.501, 4.433, 20.299], [7.63, 8.023, 20.281], [5.208, 0.866, 20.318], [7.029, 2.227, 22.061], [4.476, 5.784, 21.86], [1.928, 9.38, 21.644], [1.31, 3.573, 22.213], [6.403, 7.126, 22.167], [3.847, 10.743, 22.115], [6.778, 10.106, 22.314], [4.224, 2.914, 22.388], [1.696, 6.529, 22.294]]}, "structure_relaxed_in_r2scan": {"lattice_angstrom": [[7.62, 0.0, 0.0], [0.0, 10.776, 0.0], [-1.545, 0.842, 38.822]], "species": ["Y", "Y", "Y", "Si", "Si", "Si", "Si", "Si", "Si", "Zn", "Y", "Zn", "Y", "Y", "S", "Y", "Zn", "S", "S", "S", "S", "Zn", "S", "S", "S", "Zn", "Zn", "Zn", "Zn", "Zn", "Zn", "Zn", "S", "S", "S", "S", "S", "S", "S", "S", "Zn", "Zn", "Zn", "Zn", "S", "S", "S", "S", "Zn", "Zn", "Zn", "Zn", "S", "S", "S", "S", "Zn", "Zn", "Zn", "Zn", "S", "S", "S", "S", "Zn", "Zn", "Zn", "Zn", "S", "S", "S", "S", "Zn", "Zn", "Zn", "Zn", "S", "S", "S", "S", "Zn", "Zn", "Zn", "Zn", "S", "S", "S", "S", "Zn", "Zn", "Zn", "Zn", "S", "S", "S", "S", "Zn", "Zn", "Zn", "Zn", "Zn", "S", "Zn", "Zn", "S", "Zn", "S", "S", "S", "Zn", "Zn", "S", "S", "S", "Zn", "Zn", "S", "S", "S", "Y", "Y", "Y", "Si", "Y", "Zn", "Si", "Si", "Si", "Si", "Si", "Si", "Y", "Si", "Y", "Y", "Y", "Y", "Y", "Si", "Si", "Si", "Si", "Si", "Si", "Y", "Y", "Y", "Si", "Si", "Si", "Si", "Si", "Si", "Si", "Si", "Si", "Y", "Y", "Y"], "cartesian_positions_angstrom": [[0.649, 3.893, -14.927], [3.266, 0.292, -14.928], [5.801, 7.453, -14.981], [2.934, 8.148, -14.828], [5.451, 4.568, -14.586], [6.13, 10.32, -14.484], [3.514, 3.23, -14.37], [0.423, 1.022, -14.346], [1.08, 6.753, -14.392], [4.28, 8.896, -12.931], [1.006, 9.258, -12.887], [6.899, 5.803, -12.844], [3.391, 5.943, -12.804], [5.718, 1.823, -12.306], [3.313, 10.738, -11.951], [1.985, 2.28, -11.981], [5.871, 7.666, -11.621], [7.572, 3.925, -11.602], [3.988, 3.842, -11.246], [6.703, 9.914, -11.268], [1.978, 6.708, -9.852], [0.098, 5.339, -9.611], [5.754, 6.644, -9.515], [5.647, 1.524, -9.455], [1.741, 1.393, -9.384], [3.822, 5.322, -9.419], [7.446, 10.843, -9.289], [3.744, 0.259, -9.369], [1.935, 7.983, -7.844], [5.723, 8.05, -7.665], [5.692, 2.8, -7.555], [1.846, 2.745, -7.521], [7.608, 4.11, -7.609], [3.81, 9.401, -7.727], [3.756, 4.065, -7.504], [0.026, 9.344, -7.58], [5.7, 6.755, -5.71], [5.718, 1.332, -5.721], [1.897, 6.791, -5.772], [1.911, 1.319, -5.688], [0.007, -0.021, -5.713], [0.004, 5.436, -5.699], [3.816, -0.042, -5.757], [3.781, 5.449, -5.657], [0.0, 9.429, -3.81], [0.0, 4.041, -3.81], [3.81, 9.429, -3.81], [3.81, 4.041, -3.81], [1.905, 2.694, -3.81], [1.905, 8.082, -3.81], [5.715, 2.694, -3.81], [5.715, 8.082, -3.81], [1.905, 1.347, -1.905], [1.905, 6.735, -1.905], [5.715, 1.347, -1.905], [5.715, 6.735, -1.905], [3.81, 5.388, -1.905], [3.81, 0.0, -1.905], [7.62, 5.388, -1.905], [7.62, 0.0, -1.905], [3.81, 4.041, 0.0], [3.81, 9.429, 0.0], [0.0, 4.041, 0.0], [0.0, 9.429, 0.0], [5.715, 8.082, 0.0], [5.715, 2.694, 0.0], [1.905, 8.082, 0.0], [1.905, 2.694, 0.0], [5.715, 6.735, 1.905], [5.715, 1.347, 1.905], [1.905, 6.735, 1.905], [1.905, 1.347, 1.905], [0.0, 0.0, 1.905], [0.0, 5.388, 1.905], [3.81, 0.0, 1.905], [3.81, 5.388, 1.905], [0.0, 9.429, 3.81], [0.0, 4.041, 3.81], [3.81, 9.429, 3.81], [3.81, 4.041, 3.81], [1.905, 2.694, 3.81], [1.905, 8.082, 3.81], [5.715, 2.694, 3.81], [5.715, 8.082, 3.81], [1.904, 1.355, 5.738], [1.906, 6.73, 5.693], [5.717, 1.336, 5.687], [5.717, 6.75, 5.746], [3.818, 5.396, 5.718], [3.805, 0.002, 5.704], [-0.004, 5.402, 5.71], [0.005, -0.011, 5.731], [3.811, 9.412, 7.582], [0.006, 4.048, 7.604], [3.819, 4.058, 7.627], [7.618, 9.419, 7.641], [5.722, 2.726, 7.547], [1.9, 8.076, 7.593], [1.913, 2.709, 7.66], [5.716, 8.053, 7.714], [3.826, 10.862, 9.409], [5.745, 1.375, 9.414], [0.019, 10.801, 9.537], [3.818, 5.354, 9.582], [1.889, 6.663, 9.453], [7.602, 5.325, 9.548], [1.913, 1.39, 9.588], [5.729, 6.71, 9.668], [3.873, 9.402, 11.172], [1.915, 8.167, 11.171], [5.664, 2.643, 11.337], [0.064, 9.518, 11.444], [3.756, 3.998, 11.497], [7.609, 4.005, 11.5], [5.826, 8.157, 11.607], [1.873, 2.548, 11.661], [5.448, 1.166, 13.11], [2.191, 7.375, 13.348], [1.704, 1.181, 13.606], [4.016, 5.468, 13.791], [0.175, 5.717, 13.641], [3.473, 9.958, 13.752], [5.725, 7.763, 14.154], [7.217, 10.31, 14.22], [6.044, 3.11, 14.338], [3.874, 3.24, 15.618], [1.762, 4.364, 15.826], [7.211, 7.645, 16.076], [4.677, 0.353, 16.281], [1.5, 9.066, 16.285], [6.566, 1.71, 16.415], [1.827, 1.288, 16.499], [3.759, 5.418, 16.642], [4.288, 8.246, 16.746], [6.562, 4.656, 16.718], [4.252, 2.883, 18.427], [1.612, 6.564, 18.222], [6.838, 10.09, 18.245], [1.337, 3.619, 18.228], [6.372, 7.147, 18.386], [3.88, 10.761, 18.462], [7.103, 2.24, 18.68], [4.438, 5.769, 18.912], [1.976, 9.43, 18.657], [1.791, 1.267, 20.287], [6.926, 4.78, 20.295], [4.394, 8.393, 20.286], [2.491, 4.387, 20.29], [7.624, 8.017, 20.277], [5.214, 0.884, 20.331], [7.035, 2.226, 22.075], [4.474, 5.799, 21.88], [1.945, 9.394, 21.653], [1.307, 3.572, 22.234], [6.401, 7.14, 22.162], [3.846, 10.758, 22.112], [6.779, 10.083, 22.349], [4.21, 2.911, 22.416], [1.678, 6.539, 22.316]]}}, {"contact_face": "(10-10)", "contact_strains_percent": [5.7, -6.3], "area_angstrom2": 82.1, "formula": "S55Si29Y22Zn51", "electron_barrier_eV": 1.11, "hole_barrier_eV": 2.25, "interface_energy_J_per_m2": -0.3, "rough_electron_barriers_at_the_semiconductors_upper_and_lower_faces_from_the_field_in_its_middle_eV": [0.94, 1.29], "k_mesh": [4, 4, 1], "largest_force_eV_per_angstrom": 0.059, "relaxation_settled": true, "thickest_mixed_layer_angstrom": 1.1, "contact_atoms": 51, "contact_atoms_over_3.6_angstrom_from_the_semiconductors": 26, "structure_from_the_learned_potential": {"lattice_angstrom": [[7.62, 0.0, 0.0], [0.0, 10.776, 0.0], [2.59, 4.088, 38.356]], "species": ["Y", "Y", "Si", "Y", "Si", "Si", "Si", "Si", "Si", "Y", "Zn", "Y", "Y", "Zn", "S", "S", "S", "S", "S", "S", "S", "S", "Zn", "Zn", "Zn", "Zn", "Zn", "Zn", "Zn", "Zn", "S", "S", "S", "S", "S", "S", "S", "S", "Zn", "Zn", "Zn", "Zn", "S", "S", "S", "S", "Zn", "Zn", "Zn", "Zn", "S", "S", "S", "S", "Zn", "Zn", "Zn", "Zn", "S", "S", "S", "S", "Zn", "Zn", "Zn", "Zn", "S", "S", "S", "S", "Zn", "Zn", "Zn", "Zn", "S", "S", "S", "S", "Zn", "Zn", "Zn", "Zn", "S", "S", "S", "S", "Zn", "Zn", "Zn", "Zn", "S", "S", "S", "Zn", "S", "Zn", "Zn", "Zn", "Zn", "S", "S", "Zn", "Zn", "S", "S", "Zn", "Zn", "S", "Zn", "Zn", "S", "S", "Zn", "S", "S", "S", "Si", "S", "Y", "Y", "Y", "Si", "Y", "Zn", "Si", "Si", "Si", "Si", "Si", "Si", "Y", "Y", "Y", "Y", "Y", "Y", "Si", "Si", "Si", "Si", "Si", "Si", "Y", "Y", "Y", "Si", "Si", "Si", "Si", "Si", "Si", "Si", "Si", "Si", "Y", "Y", "Y"], "cartesian_positions_angstrom": [[4.068, 1.428, -14.609], [6.716, 8.608, -14.271], [4.235, 4.326, -14.305], [1.368, 5.053, -14.106], [6.887, 0.782, -14.127], [1.929, 7.912, -13.995], [3.862, 9.279, -14.11], [6.1, 5.733, -13.959], [1.217, 2.092, -13.961], [1.674, 10.446, -12.341], [5.178, 10.609, -12.319], [6.021, 2.998, -12.2], [4.094, 6.931, -11.93], [2.112, 2.789, -11.614], [0.464, 4.435, -11.523], [7.058, 9.301, -11.496], [3.893, 4.256, -11.231], [3.623, 9.364, -10.975], [1.8, 1.317, -9.753], [5.696, 1.523, -9.694], [2.053, 6.817, -9.582], [5.691, 6.704, -9.581], [7.396, 10.712, -9.584], [0.115, 5.583, -9.512], [3.825, 0.167, -9.305], [3.813, 5.379, -9.161], [5.706, 8.081, -7.696], [1.961, 8.124, -7.688], [1.823, 2.666, -7.662], [5.761, 2.711, -7.653], [0.009, 4.092, -7.683], [7.621, 9.437, -7.675], [3.847, 9.501, -7.525], [3.78, 3.913, -7.472], [5.714, 6.747, -5.752], [5.748, 1.366, -5.739], [1.899, 6.77, -5.75], [1.881, 1.34, -5.748], [-0.006, -0.03, -5.726], [0.007, 5.394, -5.718], [3.828, 0.054, -5.644], [3.796, 5.418, -5.668], [0.0, 9.429, -3.81], [0.0, 4.041, -3.81], [3.81, 9.429, -3.81], [3.81, 4.041, -3.81], [1.905, 2.694, -3.81], [1.905, 8.082, -3.81], [5.715, 2.694, -3.81], [5.715, 8.082, -3.81], [1.905, 1.347, -1.905], [1.905, 6.735, -1.905], [5.715, 1.347, -1.905], [5.715, 6.735, -1.905], [3.81, 5.388, -1.905], [3.81, 0.0, -1.905], [7.62, 5.388, -1.905], [7.62, 0.0, -1.905], [3.81, 4.041, 0.0], [3.81, 9.429, 0.0], [0.0, 4.041, 0.0], [0.0, 9.429, 0.0], [5.715, 8.082, 0.0], [5.715, 2.694, 0.0], [1.905, 8.082, 0.0], [1.905, 2.694, 0.0], [5.715, 6.735, 1.905], [5.715, 1.347, 1.905], [1.905, 6.735, 1.905], [1.905, 1.347, 1.905], [0.0, 0.0, 1.905], [0.0, 5.388, 1.905], [3.81, 0.0, 1.905], [3.81, 5.388, 1.905], [0.0, 9.429, 3.81], [0.0, 4.041, 3.81], [3.81, 9.429, 3.81], [3.81, 4.041, 3.81], [1.905, 2.694, 3.81], [1.905, 8.082, 3.81], [5.715, 2.694, 3.81], [5.715, 8.082, 3.81], [1.901, 1.342, 5.725], [1.907, 6.736, 5.719], [5.715, 1.341, 5.7], [5.712, 6.725, 5.722], [3.805, 5.372, 5.728], [3.808, 0.0, 5.698], [0.006, 5.393, 5.687], [-0.003, -0.017, 5.737], [0.02, 4.037, 7.586], [3.81, 9.408, 7.588], [3.802, 4.051, 7.686], [1.889, 8.101, 7.599], [7.602, 9.439, 7.695], [5.722, 2.713, 7.567], [5.713, 8.073, 7.617], [1.912, 2.664, 7.634], [7.608, 5.46, 9.414], [1.886, 6.797, 9.545], [5.722, 1.318, 9.435], [3.868, 10.719, 9.494], [3.788, 5.448, 9.58], [5.713, 6.765, 9.554], [1.914, 1.223, 9.521], [7.582, 10.701, 9.691], [5.569, 2.805, 11.146], [7.596, 3.99, 11.214], [1.893, 2.71, 11.228], [1.971, 8.236, 11.336], [3.672, 4.115, 11.53], [4.002, 9.426, 11.418], [5.892, 7.844, 11.652], [0.016, 9.522, 11.758], [5.427, 1.767, 13.238], [2.334, 7.454, 13.516], [5.946, 6.114, 13.436], [1.627, 1.687, 13.636], [3.139, 10.263, 13.835], [7.535, 3.754, 13.831], [4.003, 3.837, 14.374], [4.386, 7.467, 14.54], [6.965, 10.74, 14.439], [0.429, 6.818, 14.66], [1.421, 9.698, 16.259], [6.346, 2.575, 16.218], [1.694, 4.853, 16.104], [3.65, 6.158, 16.393], [4.429, 1.158, 16.242], [7.062, 8.436, 16.35], [1.624, 1.911, 16.568], [6.523, 5.566, 16.71], [4.254, 9.1, 16.882], [6.755, 10.907, 18.255], [1.578, 7.329, 18.286], [4.106, 3.732, 18.259], [2.008, 10.319, 18.481], [4.471, 6.691, 18.557], [7.018, 3.061, 18.442], [3.93, 0.859, 18.618], [6.436, 8.034, 18.742], [1.298, 4.426, 18.52], [1.579, 1.888, 20.295], [4.011, 9.102, 20.377], [6.596, 5.431, 20.255], [0.732, 9.414, 20.316], [3.142, 5.741, 20.344], [5.714, 2.119, 20.267], [3.86, 0.826, 22.054], [6.424, 8.034, 21.688], [1.354, 4.452, 21.872], [1.935, 10.295, 22.242], [4.487, 6.729, 22.146], [7.085, 3.055, 22.044], [4.158, 3.723, 22.352], [6.654, 10.9, 22.346], [1.571, 7.346, 22.383]]}, "structure_relaxed_in_r2scan": {"lattice_angstrom": [[7.62, 0.0, 0.0], [0.0, 10.776, 0.0], [2.542, 4.11, 38.355]], "species": ["Y", "Y", "Si", "Y", "Si", "Si", "Si", "Si", "Si", "Y", "Zn", "Y", "Y", "Zn", "S", "S", "S", "S", "S", "S", "S", "S", "Zn", "Zn", "Zn", "Zn", "Zn", "Zn", "Zn", "Zn", "S", "S", "S", "S", "S", "S", "S", "S", "Zn", "Zn", "Zn", "Zn", "S", "S", "S", "S", "Zn", "Zn", "Zn", "Zn", "S", "S", "S", "S", "Zn", "Zn", "Zn", "Zn", "S", "S", "S", "S", "Zn", "Zn", "Zn", "Zn", "S", "S", "S", "S", "Zn", "Zn", "Zn", "Zn", "S", "S", "S", "S", "Zn", "Zn", "Zn", "Zn", "S", "S", "S", "S", "Zn", "Zn", "Zn", "Zn", "S", "S", "S", "Zn", "S", "Zn", "Zn", "Zn", "Zn", "S", "S", "Zn", "Zn", "S", "S", "Zn", "Zn", "S", "Zn", "Zn", "S", "S", "Zn", "S", "S", "S", "Si", "S", "Y", "Y", "Y", "Si", "Y", "Zn", "Si", "Si", "Si", "Si", "Si", "Si", "Y", "Y", "Y", "Y", "Y", "Y", "Si", "Si", "Si", "Si", "Si", "Si", "Y", "Y", "Y", "Si", "Si", "Si", "Si", "Si", "Si", "Si", "Si", "Si", "Y", "Y", "Y"], "cartesian_positions_angstrom": [[4.134, 1.415, -14.665], [6.72, 8.633, -14.341], [4.288, 4.292, -14.407], [1.403, 5.04, -14.126], [6.955, 0.784, -14.206], [1.939, 7.905, -14.026], [3.851, 9.265, -14.15], [6.103, 5.732, -13.991], [1.253, 2.095, -14.017], [1.665, 10.419, -12.39], [5.05, 10.66, -12.307], [6.005, 2.963, -12.23], [4.136, 6.989, -11.906], [2.099, 2.779, -11.614], [0.447, 4.416, -11.524], [6.977, 9.378, -11.539], [3.876, 4.28, -11.275], [3.568, 9.351, -10.925], [1.796, 1.322, -9.723], [5.686, 1.524, -9.665], [2.047, 6.788, -9.557], [5.692, 6.699, -9.547], [7.383, 10.718, -9.594], [0.109, 5.556, -9.525], [3.821, 0.173, -9.294], [3.816, 5.35, -9.184], [5.713, 8.086, -7.685], [1.965, 8.12, -7.698], [1.816, 2.666, -7.671], [5.759, 2.706, -7.645], [0.0, 4.085, -7.666], [7.626, 9.439, -7.679], [3.848, 9.491, -7.509], [3.776, 3.911, -7.465], [5.713, 6.745, -5.737], [5.748, 1.36, -5.723], [1.897, 6.772, -5.74], [1.88, 1.342, -5.738], [-0.004, -0.03, -5.736], [0.006, 5.398, -5.725], [3.823, 0.058, -5.647], [3.791, 5.423, -5.678], [0.0, 9.429, -3.81], [0.0, 4.041, -3.81], [3.81, 9.429, -3.81], [3.81, 4.041, -3.81], [1.905, 2.694, -3.81], [1.905, 8.082, -3.81], [5.715, 2.694, -3.81], [5.715, 8.082, -3.81], [1.905, 1.347, -1.905], [1.905, 6.735, -1.905], [5.715, 1.347, -1.905], [5.715, 6.735, -1.905], [3.81, 5.388, -1.905], [3.81, 0.0, -1.905], [7.62, 5.388, -1.905], [7.62, 0.0, -1.905], [3.81, 4.041, 0.0], [3.81, 9.429, 0.0], [0.0, 4.041, 0.0], [0.0, 9.429, 0.0], [5.715, 8.082, 0.0], [5.715, 2.694, 0.0], [1.905, 8.082, 0.0], [1.905, 2.694, 0.0], [5.715, 6.735, 1.905], [5.715, 1.347, 1.905], [1.905, 6.735, 1.905], [1.905, 1.347, 1.905], [0.0, 0.0, 1.905], [0.0, 5.388, 1.905], [3.81, 0.0, 1.905], [3.81, 5.388, 1.905], [0.0, 9.429, 3.81], [0.0, 4.041, 3.81], [3.81, 9.429, 3.81], [3.81, 4.041, 3.81], [1.905, 2.694, 3.81], [1.905, 8.082, 3.81], [5.715, 2.694, 3.81], [5.715, 8.082, 3.81], [1.904, 1.335, 5.72], [1.908, 6.729, 5.721], [5.715, 1.334, 5.702], [5.715, 6.722, 5.718], [3.808, 5.369, 5.733], [3.809, -0.007, 5.717], [0.005, 5.386, 5.7], [-0.0, -0.02, 5.746], [0.018, 4.022, 7.592], [3.808, 9.399, 7.608], [3.808, 4.034, 7.668], [1.893, 8.085, 7.614], [7.612, 9.422, 7.682], [5.722, 2.686, 7.59], [5.717, 8.072, 7.619], [1.915, 2.651, 7.64], [7.607, 5.466, 9.42], [1.886, 6.798, 9.561], [5.724, 1.239, 9.442], [3.85, 10.655, 9.563], [3.791, 5.453, 9.555], [5.712, 6.77, 9.55], [1.918, 1.194, 9.519], [7.608, 10.651, 9.706], [5.592, 2.747, 11.133], [7.576, 3.973, 11.187], [1.875, 2.721, 11.199], [1.972, 8.109, 11.497], [3.711, 4.056, 11.419], [3.952, 9.372, 11.523], [5.91, 7.809, 11.68], [0.042, 9.469, 11.774], [5.415, 1.816, 13.277], [2.278, 6.684, 13.386], [5.857, 6.165, 13.488], [1.648, 1.83, 13.597], [3.374, 10.642, 13.854], [7.52, 3.866, 13.852], [3.909, 3.996, 14.256], [4.143, 7.454, 14.458], [7.083, 10.774, 14.372], [0.33, 6.929, 14.632], [1.46, 9.747, 16.168], [6.342, 2.621, 16.216], [1.667, 4.865, 16.216], [3.61, 6.184, 16.408], [4.479, 1.204, 16.307], [7.048, 8.52, 16.287], [1.647, 1.947, 16.636], [6.502, 5.635, 16.73], [4.228, 9.108, 16.825], [6.771, 10.926, 18.197], [1.564, 7.359, 18.262], [4.117, 3.77, 18.243], [2.03, 10.336, 18.406], [4.478, 6.739, 18.526], [7.027, 3.099, 18.406], [3.933, 0.886, 18.667], [6.424, 8.08, 18.716], [1.295, 4.447, 18.582], [1.524, 1.871, 20.272], [3.988, 9.122, 20.342], [6.564, 5.432, 20.229], [0.783, 9.503, 20.29], [3.193, 5.784, 20.31], [5.78, 2.189, 20.248], [3.837, 0.863, 22.0], [6.474, 8.067, 21.572], [1.352, 4.482, 21.808], [1.943, 10.315, 22.244], [4.521, 6.786, 22.117], [7.105, 3.078, 22.042], [4.161, 3.776, 22.324], [6.649, 10.914, 22.341], [1.598, 7.363, 22.326]]}}], "notes_on_the_results": {"notes": ["in cell 2 the two interfaces together are rich in the semiconductor's anions, as the search could choose among a face's endings and add atoms; a real contact with fewer to draw on could have another barrier", "a negative interface energy may mean that the two crystals gain by reacting, or may come from where a free chemical potential was put in its range. The barrier is that of the arrangements found, and another search could give a different one", "the search could add or remove atoms at the chemical potentials given, as if from a reservoir, and the interface energy includes what that gained; had the two crystals been their only source, with pure elements left over, the same cells would give 0.50 J/m², or less if those elements reacted in turn", "the calculated gap is 0.2 to 0.4 eV narrower than the measured one"]}, "run_times": ["structure search with the learned potential PET-MAD, 2 runs (157 to 159 atoms): 426 to 446 s each on 16 vCPUs (Intel Xeon).", "r²SCAN relaxation in our DFT code, 2 runs (157 to 159 atoms): 228 to 282 s each on 16 vCPUs (Intel Xeon).", "r²SCAN single point in our DFT code (159 atoms): 763 s on 16 vCPUs (AMD EPYC).", "r²SCAN single point in our DFT code (157 atoms): 308 s on 16 vCPUs (Intel Xeon)."]}